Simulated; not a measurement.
{"formula": "GaAl3N4", "space_group": "Cm", "property": "Seebeck coefficient against doping and temperature", "of": {"carriers": "electrons"}, "method": {"name": "Boltzmann equation at a constant relaxation time, on HSE06's bands with spin–orbit coupling, as our own script fitted them to its levels and r²SCAN's", "program": "The DFT code and BoltzTraP2 26.3.1"}, "notes": ["BoltzTraP2 interpolated the bands from 278 k-points that symmetry leaves distinct, and misses further points near the edges by about 1 meV.", "Each mass is that of one parabolic band with as many electrons and the same conductivity or Seebeck coefficient.", "The values without an axis are for grains of all orientations side by side. In so low a symmetry the axes are the conductivity's principal ones, which are found anew at each doping and temperature.", "While one sign of carrier conducts, the coefficient depends on how the relaxation time changes with energy, and not on its length. The second set of values has scattering in proportion to the density of states, which in doped crystals missed measurements by more, nearly always falling short, and sometimes had the wrong sign.", "The highest power factor is sought among the dopings of 10¹⁷ to 10²¹ per cm³ that give the coefficient the carriers' own sign, and leave the Fermi level within 0.5 eV of the gap.", "Doping only moves the Fermi level in the static crystal's bands, which is crude at 10²¹ per cm³. Phonon drag and polarons are left out, and whether the crystal can be so doped or so heated isn't calculated.", "The remaining notes are on the crystal's structure and ground state.", "The gap in r²SCAN is typically 20 to 30% too narrow, by our tests."], "caution": "Some of these results are doubtful; see the notes after them.", "structure": {"cell": {"a": 11.437, "b": 3.125, "c": 5.41, "beta": 118.23}, "sites": [["Ga", "2a", 0, 0, 0], ["Al", "2a", 0.2479, 0, 0.5825], ["Al", "2a", 0.4992, 0, 0.4999], ["Al", "2a", 0.7503, 0, 0.0836], ["N", "2a", 0.1937, 0, 0.1936], ["N", "2a", 0.4357, 0, 0.7633], ["N", "2a", 0.6886, 0, 0.6899], ["N", "2a", 0.9389, 0, 0.2791]], "relaxed_in": "r²SCAN", "starting_structure": "an ordered model of a disordered alloy, made by putting other elements into a structure from the Materials Project or the Crystallography Open Database and relaxing it with the learned potential PET-OMat"}, "values": {"net_doping_per_cm3": [1e+18, 1e+19, 1e+20, 1e+21], "seebeck_coefficient_microvolt_per_K": {"300 K": [-332, -151, -41, null], "600 K": [-422, -230, -79, null], "900 K": [-476, -281, -113, null]}, "seebeck_coefficient_with_scattering_by_density_of_states_microvolt_per_K": {"300 K": [-283, -113, -23, null], "600 K": [-372, -184, -48, null], "900 K": [-424, -231, -72, null]}, "seebeck_coefficient_by_axis_microvolt_per_K": {"best conducting": {"300 K": [-332, -151, -41, null], "600 K": [-422, -230, -80, null], "900 K": [-476, -281, -113, null]}, "second": {"300 K": [-332, -151, -41, null], "600 K": [-422, -230, -80, null], "900 K": [-476, -281, -113, null]}, "third": {"300 K": [-332, -151, -41, null], "600 K": [-422, -230, -79, null], "900 K": [-476, -281, -113, null]}}, "conductivity_over_relaxation_time_1e18_per_ohm_m_s": {"300 K": [0.097, 0.96, 8.7, null], "600 K": [0.094, 0.93, 8.6, null], "900 K": [0.09, 0.9, 8.4, null]}, "conductivity_over_relaxation_time_by_axis_1e18_per_ohm_m_s": {"best conducting": {"300 K": [0.1, 1.0, 9.1, null], "600 K": [0.098, 0.97, 8.9, null], "900 K": [0.094, 0.94, 8.8, null]}, "second": {"300 K": [0.097, 0.96, 8.7, null], "600 K": [0.094, 0.93, 8.6, null], "900 K": [0.091, 0.9, 8.4, null]}, "third": {"300 K": [0.093, 0.92, 8.3, null], "600 K": [0.09, 0.89, 8.2, null], "900 K": [0.086, 0.86, 8.0, null]}}, "fermi_level_above_the_conduction_band_bottom_eV": {"300 K": [-0.03, 0.05, 0.26, null], "600 K": [-0.12, 0.01, 0.25, null], "900 K": [-0.23, -0.04, 0.23, null]}, "conductivity_mass_in_electron_masses": {"300 K": [0.29, 0.29, 0.32, null], "600 K": [0.3, 0.3, 0.33, null], "900 K": [0.31, 0.31, 0.34, null]}, "seebeck_mass_in_electron_masses": {"300 K": [0.28, 0.29, 0.3, null], "600 K": [0.29, 0.29, 0.3, null], "900 K": [0.29, 0.29, 0.3, null]}, "highest_power_factor_over_relaxation_time_1e10_W_per_m_K2_s": {"300 K": 2.2, "600 K": 6.1, "900 K": 11}, "doping_at_that_power_factor_per_cm3": {"300 K": 1e+19, "600 K": 4e+19, "900 K": 7e+19}, "seebeck_coefficient_at_that_power_factor_microvolt_per_K": {"300 K": -130, "600 K": -135, "900 K": -134}, "gap_of_these_bands_eV": 4.89}, "ground_state": {"method": "r²SCAN", "program": "dft", "energy_above_hull_meV_per_atom": 5, "magnetic_order": "none"}, "notes_on_the_results": {"notes": ["The bands are r²SCAN's, corrected by a fit to HSE06's own levels at 73 k-points. Near the edges the fit misses a point that is left out of it by about 1 meV, on average.", "The bands have a gap of 4.89 eV, against a gap of 4.10 eV in r²SCAN with spin–orbit coupling.", "Within 0.3 eV of their bottom, the conduction bands have minima at Γ (one valley).", "A null Seebeck coefficient at one doping is where the Fermi level would lie over 0.5 eV beyond the gap, which wasn't calculated."], "on_the_method": {"known_error": "In our only tests with gaps over 1 eV in r²SCAN, on three oxides and TiCoSb, whose gaps reach 2.2 eV, it fell short of all 14 measured coefficients, typically by a third."}}, "run_times": {"this_property": ["r²SCAN+SOC single point with band energies, 4 runs (8 atoms, 120 k-points): from 7 s (bands at 48 k-points) to 14 s (bands at 137 k-points) on 16 vCPUs (AMD EPYC), summing to 40 s.", "r²SCAN+SOC single point with band energies (8 atoms, 120 k-points, bands at 5 k-points): 11 s on 4 vCPUs (AMD EPYC).", "Gaussian-process model of a hybrid's correction to the bands, 3 runs: 2 to 3 s each on 4 vCPUs (AMD EPYC), summing to 7 s.", "HSE06+SOC single point with band energies, 2 runs (8 atoms, 72 k-points, light settings): 42 s (bands at 20 k-points) and 49 s (bands at 28 k-points) on 16 vCPUs (AMD EPYC).", "BoltzTraP2, band interpolation and Boltzmann transport (8 atoms, 12 bands, 278 irreducible k-points): 13 s on 4 vCPUs (AMD EPYC).", "BoltzTraP2, band interpolation and search for valleys (8 atoms, 12 bands, 278 irreducible k-points): 7 s on 4 vCPUs (AMD EPYC).", "Together these used 37 vCPU-minutes."]}}